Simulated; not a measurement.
{"formula": "Eu3YV4O16", "space_group": "C222", "property": "magnetic ground state among collinear orders", "method": {"name": "r²SCAN", "program": "dft", "known_error": "On compounds whose moments are Eu's in our tests, it told rightly whether a magnet has a net moment or is an antiferromagnet in 40 of 65, gave a net moment to 25 of the 51 antiferromagnets, and gave moments to all 6 that have no magnetic order. Its competing phases and elements may have used any of our builds. Put on one zero, their energies agreed within 0.13 meV per atom in nine of ten, but about one magnetic run in fifty ended in another state."}, "notes": ["The moments are spins alone, and a site's is that within a sphere whose radius is about 0.4 of its atom's shortest bond.", "A label such as Eu1 counts that element's sites, in the structure's order.", "r²SCAN puts Eu's filled 4f levels too high, which narrows the gap of a compound of divalent Eu or closes it, and its volume can be 5% too small. It also binds trivalent Eu too weakly, by about 0.6 eV for each Eu atom beyond its usual error, in our test against measurement.", "Beside the open 4f shell of trivalent Ce, Eu or Yb, the gap in r²SCAN usually opens at the 4f levels, and was 4 to 8 times too narrow in our tests on five oxides."], "caution": "Some of these results are doubtful; see the notes after them.", "structure": {"cell": {"a": 6.341, "b": 10.188, "c": 10.226}, "sites": [["Eu", "2a", 0, 0, 0], ["Eu", "4k", 0.25, 0.25, 0.2515], ["Y", "2c", 0.5, 0, 0.5], ["V", "2b", 0, 0.5, 0], ["V", "2d", 0, 0, 0.5], ["V", "4k", 0.25, 0.25, 0.7467], ["O", "8l", 0.0801, 0.3431, 0.6561], ["O", "8l", 0.0783, 0.1591, 0.8381], ["O", "8l", 0.1718, 0.4091, 0.0911], ["O", "8l", 0.1741, 0.0906, 0.4101]], "relaxed_in": "r²SCAN", "starting_structure": "a guess, made by putting other elements into another crystal's structure, and relaxing or resizing it with learned potentials"}, "values": {"magnetic_order": "ferromagnetic", "kind_of_order_is_decided_in_this_method": false, "net_moment_μB_per_formula_unit": 18.0, "magnetisation_T": 0.64, "site_moments_μB": {"Eu1": 5.94, "Eu2": 5.93}, "list_of_orders": [{"order": "parallel spins", "energy_meV_per_magnetic_atom": 0}, {"order": "spins opposed in none of the Eu1–Eu2 pairs at 3.95 Å, 1/3 of the Eu2–Eu2 pairs at 6.00 Å and none at 6.04 Å", "energy_meV_per_magnetic_atom": 0.2}, {"order": "spins opposed in all of the Eu1–Eu2 pairs at 3.95 Å, none of the Eu2–Eu2 pairs at 6.00 Å and none at 6.04 Å", "energy_meV_per_magnetic_atom": 0.3}]}, "ground_state": {"method": "r²SCAN", "program": "dft", "energy_above_hull_meV_per_atom": 1}, "notes_on_the_results": {"notes": ["By their coarse meshes of k-points, the list's energies can be several meV off.", "The lowest orders that were compared lie within 1 meV per magnetic atom of each other, so in this method the crystal would order only below about 10 K, if at all, unless other pairs of spins couple more strongly.", "Its Eu has a moment of about 6 μB, which marks it as trivalent, or nearly so. The real trivalent ion has no moment in its ground state, since its orbital moment, which is left out here, cancels its spin. r²SCAN also puts its one empty majority-spin 4f level at or just above the Fermi level, which closes any real gap or makes it far too narrow.", "The magnetic order is undecided, since the lowest states are too close to rank with confidence. One of them has a net moment of 6.0 μB per formula unit, and the values are for another.", "This is the lowest state found from ten collinear starts. The list's distances and energies, per Eu, are from rougher runs with fewer k-points, on the structure relaxed from parallel spins. In the rougher runs, an opposed order at +0.3 meV per Eu has a gap in r²SCAN that is 0.08 eV wider than parallel spins'. The list leaves out further states, from +0.3 up."]}}